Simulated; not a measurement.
{"formula": "Co3Ni", "space_group": "P-6m2", "property": "relaxed structure and formation energy", "method": {"name": "r²SCAN", "program": "dft", "known_error": "On magnetic metals in our tests, it missed measured formation enthalpies by 0.08 eV per atom and volumes by 2% on average. Its competing phases and elements may have used any of our builds. Put on one zero, their energies agreed within 0.13 meV per atom in nine of ten, but about one magnetic run in fifty ended in another state."}, "notes": ["A learned potential took the relaxation's first steps, and DFT finished it. No distortion of lower symmetry was looked for, except any that an order of spins or orbitals brings, so the crystal may be unstable against one.", "The hull is built from a list of measured and predicted phases of these elements, in the same method. Most of those were relaxed by a learned potential and then loosely by DFT, which in a few left the potential's cell as it was.", "In our tests the cohesive energies of 22 transition metals missed by 0.4 eV per atom on average, and a compound carries its elements' errors in proportion.", "The states at the Fermi level are averaged over about 0.1 eV.", "A label such as Co1 counts that element's sites, in the structure's order.", "The formation energy is relative to ferromagnetic fcc Co (lower in r²SCAN than its usual form) and ferromagnetic fcc Ni.", "The relaxed crystal is itself among the listed phases, one from the Materials Project.", "r²SCAN puts the magnetic metals Cr, Fe and Co too low in energy beside many of their compounds, so one that has been made can seem unstable, most of all where that element is among its competing phases. In our tests, the formation energies of CoSb, Co₂P, Zr₂Co, HfCo₂, FeGe, FeSi and Cr₃Si lay about 0.1 to 0.2 eV per atom above measured ones, but those of Pt's alloys with Cr or Fe (CrPt₃, FePt, FePt₃ and Fe₃Pt) lay about as far below.", "r²SCAN can give a metal moments that are too large, or that the real one lacks, and can choose the wrong order."], "caution": "Some of these results are doubtful; see the notes after them.", "values": {"formation_energy_eV_per_atom": 0.005, "energy_above_hull_meV_per_atom": 26, "cohesive_energy_eV_per_atom": 4.7, "band_gap_eV": 0.0, "states_at_fermi_level_per_eV_per_atom": 0.73, "unenhanced_sommerfeld_coefficient_mJ_per_K2_per_mol_of_atoms": 1.72, "density_g_per_cm3": 9.21, "volume_Å3_per_atom": 10.62, "magnetic_order": "ferromagnetic", "kind_of_order_is_decided_in_this_method": true, "net_moment_μB_per_formula_unit": 6.07, "dimensions_of_bonding": 3, "is_polar": false, "nearest_neighbours_Å": {"Co–Co": 2.46, "Ni–Ni": 2.47}, "neighbours": {"Co1": "12 Co (6 at 2.46 and 6 at 2.47 Å) [anticuboctahedron]", "Co2": "9 Co (3 at 2.46 and 6 at 2.47 Å) and 3 Ni at 2.47 Å [anticuboctahedron]", "Ni": "6 Ni at 2.47 Å and 6 Co at 2.47 Å [anticuboctahedron]"}, "lowest_mixture_of_other_formulas": [{"formula": "CoNi", "space_group": "Pmma", "share_of_atoms": 0.5, "formation_energy_eV_per_atom": -0.024, "structure_is_from": "our own calculations"}, {"formula": "Co", "share_of_atoms": 0.5}], "energy_above_that_mixture_meV_per_atom": 17}, "structure": {"cell": {"a": 2.467, "c": 8.058}, "sites": [["Co", "1a", 0, 0, 0], ["Co", "2h", "1/3", "2/3", 0.2492], ["Ni", "1b", 0, 0, 0.5]], "relaxed_in": "r²SCAN", "before_relaxation": {"source": "a calculated one from the Alexandria database", "space_group": "P-6m2", "cell": {"a": 2.498, "c": 8.075}, "sites": [["Co", "1a", 0, 0, 0], ["Co", "2h", "1/3", "2/3", 0.2487], ["Ni", "1b", 0, 0, 0.5]]}}, "notes_on_the_results": {"notes": ["The crystal lies 26 meV per atom above another structure of this formula, one from the Materials Project in space group P6_3/mmc. That structure has a formation energy of −0.021 eV per atom and 10.6 Å³ per atom, and is listed with 8 atoms in its primitive cell. On its own mesh of k-points, that structure's gap is zero in r²SCAN."]}, "run_times": {"relaxation_and_ground_state": ["The learned potential PET-OMat, first guess at the structure, which DFT may not use (4 atoms): 8 s on 4 vCPUs (AMD EPYC).", "r²SCAN single point, 15 runs: from 7 s (4 atoms, 1,280 k-points, light settings) to 33 s (8 atoms, 640 k-points, spin-polarised, light settings) on 4 vCPUs (AMD EPYC), summing to 4.5 min.", "r²SCAN relaxation (4 atoms, 1,125 k-points, spin-polarised, 5 steps): 21 s on 4 vCPUs (AMD EPYC).", "r²SCAN relaxation, 4 runs (spin-polarised): from 15 s (8 atoms, 675 k-points, 7 steps) to 23 s (8 atoms, 462 k-points, 9 steps) on 16 vCPUs (AMD EPYC), summing to 76 s.", "r²SCAN single point with band energies (4 atoms, 6,561 k-points, bands at 358 k-points, spin-polarised): 20 s on 16 vCPUs (AMD EPYC).", "Together these used 46 vCPU-minutes."]}}